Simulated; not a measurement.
{"formula": "YZr2P3", "space_group": "Immm", "property": "plasma frequency and Fermi velocity", "method": {"name": "r²SCAN", "program": "The DFT code and BoltzTraP2 26.3.1", "known_error": "In our tests on 28 metals, its plasma frequencies missed the measured ones by 13% in the median and were mostly too high, most of all in the magnets Fe and FeSn, at 1.7 and 2.6 times the measured."}, "notes": ["BoltzTraP2 interpolated the bands from 290 irreducible k-points. The sums over the Fermi surface are at 300 K, without spin–orbit coupling. The plasma frequency is Drude's, unscreened. All electrons are taken to have one mean free path λ, which isn't calculated. Correlations that make electrons heavier are left out."], "values": {"plasma_frequency_eV": 5.24, "rms_fermi_velocity_1e5_m_per_s": 7.84, "resistivity_times_mean_free_path_1e-16_ohm_m2": 14.4, "lowest_plasma_frequency_eV": 4.79, "highest_plasma_frequency_eV": 5.6, "resistivity_times_mean_free_path_along_best_axis_1e-16_ohm_m2": 12.7, "resistivity_times_mean_free_path_along_worst_axis_1e-16_ohm_m2": 17.6}, "structure": {"cell": {"a": 3.82, "b": 5.409, "c": 11.467}, "sites": [["Y", "2a", 0, 0, 0], ["Zr", "4i", 0, 0, 0.3375], ["P", "2d", 0.5, 0, 0.5], ["P", "4j", 0.5, 0, 0.1745]], "relaxed_in": "r²SCAN", "starting_structure": "a calculated one from the Alexandria database"}, "ground_state": {"method": "r²SCAN", "program": "dft", "energy_above_hull_meV_per_atom": 44, "magnetic_order": "none"}, "notes_on_the_results": {"notes": ["The plasma frequency is 5.60 eV along b, 5.29 along a and 4.79 along c, with a root mean square of 5.24. On their own k-mesh, these sums have 0.34 states per eV and atom at the Fermi level.", "The resistivity times λ is 12.7 × 10⁻¹⁶ Ω m² along b, 13.8 along a and 17.6 along c, with a harmonic mean of 14.4."]}, "run_times": {"this_property": ["r²SCAN single point with band energies (6 atoms, 432 k-points, bands at 110 k-points): 10 s on 4 vCPUs (AMD EPYC).", "r²SCAN single point with band energies, 2 runs (6 atoms, 432 k-points): 8 s (bands at 290 k-points) and 8 s (bands at 320 k-points) on 16 vCPUs (AMD EPYC).", "BoltzTraP2, band interpolation and Boltzmann transport, 2 runs (6 atoms, 5 bands): 11 s (110 irreducible k-points) and 12 s (290 irreducible k-points) on 4 vCPUs (AMD EPYC).", "Together these used 6.5 vCPU-minutes."]}}